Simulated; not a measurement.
{"formula": "ScO2", "space_group": "C2/m", "property": "phonon spectrum", "method": {"name": "harmonic phonons by finite displacements in r²SCAN", "program": "The DFT code for the forces and phonopy 4.13 for the interpolation, with our own scripts for the force constants and sums", "known_error": "In our tests of r²SCAN on insulators without moments, the highest optical frequency at Γ, without any longitudinal shift, was typically 1.3% from the measured one (91 crystals) and the entropy at 298 K 1.2% (62), with nine in ten within about 6 and 4%, but one soft polar mode was 30% too low."}, "notes": ["The force constants are from frozen waves at 14 distinct wavevectors, on a superlattice that is at least 13 Å across.", "The LO–TO splitting is from Born charges and ε∞ found by perturbation theory with r²SCAN.", "The sums over the modes are given whether or not the crystal survives to each temperature, and leave out anharmonicity and thermal expansion.", "An instability between the calculated wavevectors could be missed, as could a weak one to a uniform strain.", "The Debye temperature is that of a Debye spectrum with the same mean frequency, and can lie far from the usual one, which rests on the sound waves.", "The dispersion's lines are in the reciprocal axes of the conventional cell, and run from Γ up to the wave that doubles the primitive cell. A point with * is interpolated, which is least sure for the lowest branches, and can make a real mode imaginary. At ζ = 0 the longitudinal modes have their shift for that direction.", "Wavevectors q are in the reciprocal axes of the conventional cell.", "The remaining notes are on the crystal's structure and ground state.", "The gap in r²SCAN is typically 20 to 30% too narrow, by our tests."], "structure": {"cell": {"a": 6.569, "b": 3.368, "c": 5.746, "beta": 95.8}, "sites": [["Sc", "4i", 0.1784, 0, 0.2254], ["O", "4i", 0.1426, 0, 0.8536], ["O", "4i", 0.4012, 0, 0.5452]], "relaxed_in": "r²SCAN", "starting_structure": "a calculated one from the Open Quantum Materials Database"}, "values": {"has_imaginary_modes": false, "highest_frequency_cm-1": 963, "optical_frequencies_at_gamma_cm-1": [198, 223, 326, 332, 362, 389, 408, 426, 428, 437, 445, 506, 513, 517, 963], "frequencies_at_zone_boundary_cm-1": {"q = (0, 0, 1/2)": [129, 140, 150, 170, 225, 246, 326, 330, 400, 414, 430, 440, 455, 498, 514, 546, 644, 963], "q = (1, 0, 0)": [158, 221, 228, 271, 321, 340, 341, 360, 368, 371, 403, 435, 442, 466, 468, 578, 621, 930], "q = (1/2, 1/2, 0)": [177, 236, 244, 272, 278, 316, 341, 351, 369, 386, 420, 442, 462, 464, 501, 554, 578, 946], "q = (1, 0, 1/2)": [181, 218, 224, 232, 269, 307, 362, 367, 386, 403, 435, 440, 441, 460, 464, 583, 610, 929], "q = (1/2, 1/2, 1/2)": [196, 199, 235, 249, 274, 284, 359, 372, 381, 422, 424, 436, 451, 455, 494, 554, 579, 946]}, "dispersion_cm-1": {"(ζ, 0, 0)": {"ζ = 0": [0, 0, 0, 198, 223, 326, 355, 367, 389, 408, 426, 428, 437, 506, 511, 517, 670, 963], "ζ = 1/4*": [59, 72, 118, 202, 247, 330, 356, 358, 392, 397, 428, 428, 439, 455, 505, 556, 665, 958], "ζ = 1/2": [109, 138, 212, 221, 297, 336, 343, 356, 375, 386, 408, 431, 442, 448, 482, 580, 650, 947], "ζ = 3/4*": [144, 193, 223, 278, 321, 330, 351, 356, 360, 371, 402, 433, 443, 457, 472, 582, 631, 935], "ζ = 1": [158, 221, 228, 271, 321, 340, 341, 360, 368, 371, 403, 435, 442, 466, 468, 578, 621, 930]}, "(0, ζ, 0)": {"ζ = 0": [0, 0, 0, 198, 223, 332, 352, 362, 389, 426, 428, 437, 445, 506, 513, 517, 648, 963], "ζ = 1/4*": [106, 128, 192, 232, 273, 318, 323, 348, 369, 394, 431, 441, 455, 492, 508, 540, 624, 958], "ζ = 1/2": [201, 226, 251, 287, 297, 308, 318, 332, 376, 391, 406, 439, 464, 473, 515, 556, 567, 946], "ζ = 3/4*": [224, 228, 270, 288, 291, 326, 326, 351, 363, 387, 406, 412, 458, 470, 485, 575, 590, 935], "ζ = 1": [158, 221, 228, 271, 321, 340, 341, 360, 368, 371, 403, 435, 442, 466, 468, 578, 621, 930]}, "(0, 0, ζ)": {"ζ = 0": [0, 0, 0, 198, 223, 326, 332, 389, 408, 426, 428, 437, 439, 488, 506, 517, 652, 963], "ζ = 1/8*": [38, 42, 60, 194, 219, 326, 331, 373, 406, 424, 427, 437, 445, 492, 508, 520, 651, 963], "ζ = 1/4*": [75, 82, 120, 183, 207, 326, 329, 337, 403, 419, 429, 438, 451, 496, 511, 530, 648, 963], "ζ = 3/8*": [108, 118, 166, 175, 190, 288, 326, 330, 401, 415, 430, 439, 454, 498, 513, 542, 645, 963], "ζ = 1/2": [129, 140, 150, 170, 225, 246, 326, 330, 400, 414, 430, 440, 455, 498, 514, 546, 644, 963]}}, "density_of_states": {"bin_width_cm-1": 50, "percent_of_modes": [0, 1, 2, 6, 10, 8, 14, 13, 16, 11, 3, 7, 3, 0, 0, 0, 0, 0, 4, 2]}, "mean_frequency_cm-1": 403, "mean_frequency_by_element_cm-1": {"Sc": 294, "O": 457}, "debye_temperature_of_the_mean_frequency_K": 773, "widest_gap_cm-1": 257, "branch_groups": [{"branches": 17, "range_cm-1": [0, 672], "kinetic_energy_percent": {"O": 65, "Sc": 35}}, {"branches": 1, "range_cm-1": [929, 963], "kinetic_energy_percent": {"O": 100}}], "zero_point_energy_meV_per_atom": 74.9, "vibrational_free_energy_meV_per_atom": {"50 K": 75, "100 K": 74, "200 K": 69, "298 K": 57, "600 K": -13, "1000 K": -162}, "vibrational_entropy_J_per_K_mol_atoms": {"50 K": 0.3, "100 K": 2.0, "200 K": 8.3, "298 K": 14.7, "600 K": 29.3, "1000 K": 41.4}, "isochoric_heat_capacity_J_per_K_mol_atoms": {"50 K": 0.8, "100 K": 4.9, "200 K": 13.7, "298 K": 18.3, "600 K": 22.8, "1000 K": 24.1}, "isochoric_specific_heat_at_298_K_J_per_g_K": 0.712, "mean_on_site_force_constant_N_per_m": {"Sc": 261, "O": 229}, "rms_displacement_along_one_axis_at_298_K_Å": {"Sc": 0.059, "O": 0.068}, "rms_displacement_along_one_axis_at_0_K_Å": {"Sc": 0.039, "O": 0.052}, "rms_displacement_by_axis_at_298_K_Å": {"Sc": {"a": 0.059, "b": 0.059, "c": 0.059}, "O": {"a": 0.063, "b": 0.072, "c": 0.069}}}, "ground_state": {"method": "r²SCAN", "program": "dft", "energy_above_hull_meV_per_atom": 77, "magnetic_order": "none"}, "notes_on_the_results": {"notes": ["The optical frequencies at Γ are without the shift of the longitudinal modes, which takes none above the highest.", "The zone's boundary is listed only where a wave doubles the cell. The softest mode there has 74% of its kinetic energy on Sc and 26% on O, and moves the atoms mostly along b. Sc moves furthest."]}, "run_times": {"this_property": ["r²SCAN single point, 107 runs: from 8 s (6 atoms, 192 k-points) to 53 s (24 atoms, 48 k-points) on 4 vCPUs (AMD EPYC), summing to 43 min.", "r²SCAN DFPT permittivity and Born charges with their ground state (6 atoms, 160 k-points, further k-points of its own for the field's response): 22 s on 4 vCPUs (AMD EPYC 7R43).", "phonopy, phonon spectrum and thermal properties from given force constants (6 atoms): 4 s on 4 vCPUs (AMD EPYC).", "phonopy, phonon density of states from given force constants (6 atoms): 3 s on 4 vCPUs (AMD EPYC).", "phonopy, phonon dispersion from given force constants (6 atoms): 2 s on 4 vCPUs (AMD EPYC).", "Together these used 2.9 vCPU-hours."]}}